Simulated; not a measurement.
{"formula": "CrN", "space_group": "Immm", "property": "magnetic ordering temperature, exchange couplings and magnons", "method": {"name": "r²SCAN linear response, with a classical Monte Carlo", "program": "The DFT code and UppASD 6.0.2"}, "notes": ["These values belong to the calculated collinear order, which may well not be the real one, and another order would have others.", "The spins are turned slightly, with all the electrons free to relax, and the energy is mapped on E = −Σ J e·e over pairs of unit vectors, so a positive J favours parallel spins.", "The model leaves out anisotropy, which can hold a collinear order against a small gain.", "The Curie–Weiss temperature is much rougher than an ordering temperature, and can have the wrong sign where couplings compete.", "A coupling's neighbours are the number of such pairs that an atom of its first site has, on average.", "With the same couplings, quantum spins S would have mean-field and Curie–Weiss temperatures (S + 1)/S times as large as these classical ones.", "The remaining notes are on the crystal's structure and ground state.", "r²SCAN can choose the wrong magnetic order, or give one to a crystal that really has none."], "caution": "Some of these results are doubtful; see the notes after them.", "structure": {"cell": {"a": 2.881, "b": 2.978, "c": 4.138}, "sites": [["Cr", "2a", 0, 0, 0], ["N", "2c", 0.5, 0.5, 0]], "relaxed_in": "r²SCAN", "starting_structure": "a calculated one from the Materials Project"}, "values": {"neel_temperature_K": null, "mean_field_temperature_K": null, "curie_weiss_temperature_K": -935, "model_keeps_the_order": false, "magnon_bandwidth_meV": null, "mean_spins_with_what_they_induce_μB": {"Cr": 2.68}, "chief_couplings": [{"pair": "Cr–Cr", "distance_Å": 2.88, "neighbours": 2, "spins": "opposed", "J_meV": -30.6}, {"pair": "Cr–Cr", "distance_Å": 2.93, "neighbours": 4, "spins": "opposed", "J_meV": -39.3}, {"pair": "Cr–Cr", "distance_Å": 2.93, "neighbours": 4, "spins": "parallel", "J_meV": -1.1}, {"pair": "Cr–Cr", "distance_Å": 2.98, "neighbours": 2, "spins": "parallel", "J_meV": -8.3}, {"pair": "Cr–Cr", "distance_Å": 4.14, "neighbours": 4, "spins": "opposed", "J_meV": -5.4}, {"pair": "Cr–Cr", "distance_Å": 4.14, "neighbours": 2, "spins": "parallel", "J_meV": -2.8}, {"pair": "Cr–Cr", "distance_Å": 6.49, "neighbours": 4, "spins": "parallel", "J_meV": 1.2}, {"pair": "Cr–Cr", "distance_Å": 6.55, "neighbours": 4, "spins": "parallel", "J_meV": 1.2}, {"pair": "Cr–Cr", "distance_Å": 6.55, "neighbours": 4, "spins": "opposed", "J_meV": 0.8}, {"pair": "Cr–Cr", "distance_Å": 6.55, "neighbours": 8, "spins": "half opposed", "J_meV": 0.3}]}, "measured": ["The measured magnetic order is antiferromagnetic, in alternating double ferromagnetic sheets, with an orthorhombic distortion, by neutron diffraction (Corliss et al., Physical Review, 1960).", "The measured Néel temperature is 286 K, on heating, from the electrical resistivity, on a polycrystal (Bhobe et al., arXiv:1004.0042, 2010).", "A real order can be non-collinear, or repeat over a longer distance than any of the few arrangements that are calculated."], "ground_state": {"method": "r²SCAN", "program": "dft", "energy_above_hull_meV_per_atom": 0, "magnetic_order": "antiferromagnetic"}, "notes_on_the_results": {"notes": ["In this calculation it is an insulator, with a gap of 0.35 eV. That is judged on a k-mesh, between whose points so narrow a gap may close.", "All of one atom's couplings add up to: Cr +213 meV. In such a sum each counts as positive where it favours this order. The model fades them out between 7 and 14 Å, and each sum is of the faded ones, though the chief couplings are given whole. Pairs that the crystal's symmetry relates have different couplings in this order, which no Heisenberg model on a rigid lattice would give. One cause may be that the order strains the cell, so that the pairs' lengths differ from those listed by up to 0.11 Å. The couplings are therefore averaged for all but the magnons, and then add up to: Cr +60.6 meV. In the model, parallel spins lie 151 meV per spin above this order, with the structure held.", "Cooled in UppASD, the model ends in a spiral or canted state, 21 meV per spin below this order. That gain is 41.1% of the cooled state's energy. In that state the Cr–Cr pairs at 2.93 Å that are parallel in this order have a mean cosine of −0.43, and the Cr–Cr pairs at 2.93 Å that are opposed in this order have a mean cosine of −0.43.", "In a classical Monte Carlo (UppASD) the cooled state orders at 214 K, against 397 K in mean field. Since that state isn't the collinear order that was calculated, neither of its temperatures is given as a value. Couplings from small turns may not hold so far from the calculated order, so they suggest only that turning some spins would lower it.", "The response is on a k-mesh of 432 points, with a smearing of 0.05 eV.", "For Cr, Mn, Fe and Ni, r²SCAN's couplings are usually too strong (judging by Alaei et al., arXiv:2504.15764). Classical spins order too low, which partly hides that in the temperature.", "The remaining notes are on the crystal's structure and ground state.", "The crystal's structure is within 0.1 Å of space group Fm-3m.", "The crystal's relaxation began in space group Pmmn with 4 atoms in the primitive cell, and ended within 0.03 Å of the higher symmetry of space group Immm.", "In its magnetic order, a distortion shifts atoms by up to 0.08 Å, which is averaged out in the structure that is given.", "Calculated moments can open a gap as narrow as this crystal's in one that is really a metal, as r²SCAN's do in TaSe₂, though a real gap may also be wider."]}, "run_times": {"this_property": ["r²SCAN single point (8 atoms, 210 k-points, spin-polarised, light settings): 7 s on 4 vCPUs (Intel Xeon).", "r²SCAN single point with exchange couplings (8 atoms, 432 k-points, spin-polarised): 8.8 min on 4 vCPUs (Intel Xeon).", "UppASD, classical Heisenberg Monte Carlo temperature scan with the model's ground state and spin waves (4 spins and 1,268 couplings per cell, supercells of some thousands of spins): 8.2 min on 2 vCPUs (AMD EPYC).", "Together these used 52 vCPU-minutes."]}}